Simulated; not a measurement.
{"formula": "CeUO4", "space_group": "R-3m", "property": "refractive index and optical absorption", "method": {"name": "r²SCAN+U by independent particles, moved to HSE06's gap, without excitons, local fields, phonons or spin–orbit coupling", "program": "dft", "known_error": "In our test on PbTe, whose gap spin–orbit coupling nearly closes, this method falsely made it a solar cell of 28% efficiency."}, "notes": ["Spin–orbit coupling, which is left out, splits a partly filled f shell, and may change the gap and this spectrum markedly.", "The onsets share the error of HSE06's gap. We have no test on such magnets, and in our tests on four magnetic dioxides of actinides HSE06 missed the measured gap by 0.3 eV on average.", "The remaining notes are on the crystal's structure and ground state.", "The ground state's moments on uranium are the spins alone, without the orbital moments that spin–orbit coupling brings. The real moments on uranium, and their order, may be quite different, or they may vanish.", "An order of f orbitals can distort a crystal far more here than it really does.", "The ground state's two gaps alone don't show whether spin–orbit coupling has inverted the bands.", "In our tests on UO₂, CeO₂ and CeF₃, the gap in r²SCAN+U was about 1 to 3 eV too narrow (against the measured gaps in Chen and Kaltsoyannis, J. Phys. Chem. C 126, 11426, 2022; Lukens et al., Chemical Science, 2023; and Itoh et al., Journal of Luminescence, 2009).", "With spin–orbit coupling a gap in r²SCAN+U is usually too narrow, unless the bands are inverted, so it needn't be nearer the real one than the gap without.", "r²SCAN+U can choose the wrong magnetic order, or give one to a crystal that really has none."], "caution": "Some of these results are doubtful; see the notes after them.", "values": {"refractive_index_at_long_wavelengths": 2.48, "electronic_permittivity": 6.25, "refractive_index_at_589_nm": 1.71, "refractive_index_at_589_nm_by_polarisation": {"across c": 1.75, "along c": 1.0}, "birefringence_at_long_wavelengths": 0.724, "birefringence_at_589_nm": 1.758, "abbe_number": null, "onset_of_direct_absorption_at_1_per_μm_eV": 1.66, "onset_above_band_gap_eV": 0.08, "onset_of_direct_absorption_at_10_per_μm_eV": 1.67, "direct_absorption_at_589_nm_per_μm": 17, "efficiency_of_an_ideal_solar_cell_0.5_μm_thick_by_direct_absorption_percent": 27.6}, "structure": {"cell": {"a": 3.92, "c": 18.588}, "sites": [["Ce", "3a", 0, 0, 0], ["U", "3b", 0, 0, 0.5], ["O", "6c", 0, 0, 0.1334], ["O", "6c", 0, 0, 0.3841]], "relaxed_in": "r²SCAN+U (U = 1 eV on Ce and 1 eV on uranium)", "starting_structure": "a calculated one from the Alexandria database"}, "ground_state": {"method": "r²SCAN+U", "program": "dft", "energy_above_hull_meV_per_atom": 0, "magnetic_order": "antiferromagnetic"}, "notes_on_the_results": {"notes": ["Spin–orbit coupling takes much of r²SCAN+U's gap, so this spectrum, which lacks it, may be far from the real one.", "Every transition is moved up by 1.37 eV, which makes the least direct gap 1.66 eV, as in HSE06. The band gap in HSE06 is 1.58 eV, and without phonons nothing is absorbed between the two.", "The transition across r²SCAN+U's least direct gap is weak: its Kane energy 2|p|²/m is 0.07 eV, as a mean over polarisations (0.09 across c and 0.03 along c). No transition at that point up to 3.0 eV higher has a mean Kane energy of 1 eV. But absorption is strong just above that gap, so the transition across the least direct gap doesn't describe the edge.", "Some polarisation reaches 1 per μm at 1.66 eV, and at 1.85 eV all of them do, a spread of 0.19 eV.", "Up to 9 eV, the mean ε₂, smoothed by 0.1 eV, has peaks of 9.6 at 1.8 eV, 0.80 at 3.1 eV and 0.80 at 3.9 eV.", "Light of 589 nm lies above the direct gap, so the index there is the real part of a complex one, which we haven't tested and which can change fast with the wavelength. The mean index doesn't rise from 656 nm to 486, where it is 2.62 and 1.88, so it has no Abbe number.", "The mean indices, the absorption, its onsets and the efficiency are from n and k averaged over the three principal polarisations, whose permittivities are the eigenvalues of the complex tensor. The electronic permittivity is the mean of those eigenvalues in the static limit, and so needn't be the mean index squared. At 589 nm the three polarisations have indices of 0.59, 2.23 and 2.30, and coefficients 4πk/λ of 48, 2.6 and 1.0 per μm. The principal polarisations aren't all linear here, so their indices differ from those of linear ones, which give the birefringence. The calculated state has less symmetry than the space group, so the principal polarisations aren't those that the space group singles out, and this spectrum is that of one domain. A figure across c is from ε averaged over that plane. The onsets that are given for single polarisations are for linear ones, which needn't be these. Where the polarisations differ much, a real film or powder can be far from their mean, depending on its grains' size and orientation. For the first polarisation, ε₁ is negative, and a flat face would reflect 69% of the light, so the coefficient says how fast light dies away inside the crystal, and not how much of a beam is absorbed. Strong transitions at lower photon energies push at least one polarisation's ε₁ near or below zero there. Local fields and those transitions' lifetimes would move and weaken that resonance, so the values at this wavelength are only rough.", "Sunlight (AM1.5G) offers 26.2 mA/cm² above the band gap of 1.58 eV, of which a film 500 nm thick on a mirror, with no reflection at its front, absorbs 23.4 by direct transitions. With only the radiative loss of a perfect absorber with that gap, a film's efficiency would be 27.6%. That is as uncertain as the absorption near the edge.", "The shift exceeds the gap that it corrects, so the strength of the absorption near the edge is uncertain. Where that absorption is strong, the index is uncertain too, even at long wavelengths. In a magnet one shift for all transitions is crude, and those within an ion's own shell, which colour many such crystals, are missing. Its magnetic order, with its orbitals, has less symmetry than the given structure, and so adds to any difference between polarisations. Domains, or warmth, would average that part out. With uranium, spin–orbit coupling could lower the edge by anything from almost nothing to about 1.2 eV, and no value from this spectrum is corrected for that. If p, d or f levels of uranium form a band edge, spin–orbit coupling mixes them, which can brighten a weak or forbidden transition, though not one that parity forbids, and can shrink the spread between polarisations. r²SCAN+U misplaces the f levels of Ce and uranium, so the transitions from or to them are unreliable.", "The order of its spins splits polarisations that the given structure makes alike, so the spread of the onsets is unsure, and the birefringence may owe something to that order.", "The remaining notes are on the crystal's structure and ground state.", "An order of the f orbitals strains the crystal by up to 1.8% and shifts atoms by up to 0.02 Å, which is averaged out in the structure that is given."]}, "run_times": {"this_property": ["HSE06 single point with band energies, 2 runs (12 atoms, 48 k-points, bands at 5 k-points, spin-polarised): 7.6 to 13 min each on 16 vCPUs.", "PBEsol+U single point, with its SCF unconverged, 2 runs (12 atoms, 16 k-points, spin-polarised): 43 to 96 s each on 4 vCPUs (Intel Xeon).", "PBEsol+U single point, 2 runs (12 atoms, 16 k-points, spin-polarised): 22 s to 3.0 min each on 4 vCPUs (Intel Xeon).", "PBEsol+U search for the lowest filling of the orbitals (12 atoms, 16 k-points, spin-polarised, light settings): 3.1 min on 4 vCPUs (Intel Xeon).", "r²SCAN+U single point with independent-particle optics, 2 runs (12 atoms, 256 k-points, spin-polarised): 73 s (1 k-point for the optics, 63 empty bands) and 32 min (85 empty bands, k·p interpolation between the k-points) on 16 vCPUs (Intel Xeon).", "Together these used 15 vCPU-hours."]}}